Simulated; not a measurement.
{"material": "amorphous SiO₂/largely crystalline HfO₂ with an oxide layer of Sc, at 10.9×10¹⁴ cations/cm²", "family": "thinner and thicker dipole layers between amorphous silica and largely crystalline hafnia", "design": {"dopant": "Sc", "codopant": null, "share": 50, "cations": 12}, "added_cations_1e14_per_cm2": {"Sc": 10.88}, "method": "Learned potentials made this structure. NEP89 quenched the two films, and PET-MAD relaxed them, and then, with every mass set to 25 u, melted the middle of the stack at 5000 K, held it at 3200 K for 4.5 ps, cooled it to 1400 K in 9 ps and then to 100 K, and relaxed it. r²SCAN at 500 eV (PAW, Γ point, dipole correction) then relaxed it for up to 12 steps, towards 0.12 eV/Å. Atoms tagged 0 stayed where the potentials put them, and those tagged 2 moved as one body. The undoped stacks' and crystalline oxides' values were calculated beforehand in the DFT code, with the same PAW files. A threshold shift is the vacuum step of a blank, which is the same stack with a layer of HfO₂, less this stack's. The blank's layer has as many cations as this one. What HSE06 adds to the blank is taken from a blank with eight. No cell was tested for whether bonds still join the silica to the hafnia.", "check_against_measurements": "At this dose the method failed its check. With La, Al and Y, mean shifts from the blank were 0.37 V off, where predicting no shift gives 0.29, though the three came out in the measured order. From the stack with no layer, which wasn't the check's zero, they were 0.20 V off. The measured values were interpolated or scaled from other doses, and the other elements and quantities are unchecked at this one. Measured with Sc alone, in other stacks: −0.05 V for a whole film of its oxide, with fixed charge taken out (Adachi et al., ECS Transactions 11(4), 157, 2007).", "limits": "There is no silicon channel, gate metal or fixed charge, and the layer was put at the interface by hand. The potentials have no explicit long-range electrostatics. PET-MAD's energies favour large dipoles more than r²SCAN's do, so it probably exaggerates differences between layers. The slab's free faces can set its gap. The melt's height is fixed by an assumed volume for each oxide, which the added thickness mostly repeats.", "note": "This is one small glass. Its step scatters from glass to glass by 0.6 to 1.2 V, depending on the layer, so only the mean of many is a prediction. A state's shares are as the DFT code divides it among the atoms, and another division would give other shares.", "zero_of_the_shifts": "The blank only adds HfO₂ to HfO₂, which should shift nothing, yet its vacuum step lies 0.41 ± 0.05 V from that of the stack with no layer, for an unknown cause. So the zero of these shifts is unsure by about that much, and those from the blank were mostly more negative than the measured ones. This layer's mean shift is negative from the blank and positive from the stack with no layer, so the calculation doesn't show which way it moves a threshold.", "threshold_shift_of_all_cells_V": {"mean": -0.152, "standard_error": 0.078, "cells": 127, "mean_from_the_stack_with_no_layer": 0.263}, "r2SCAN": {"vacuum_step_hafnia_less_silica_eV": -1.617, "slab_gap_eV": 3.477, "highest_filled_state_shares": {"O": 0.96, "Si": 0.0, "Hf": 0.04, "Sc": 0.0}, "lowest_empty_state_shares": {"O": 0.35, "Si": 0.0, "Hf": 0.34, "Sc": 0.31}, "threshold_shift_V": -0.273, "largest_force_left_eV_per_angstrom": 0.097, "dopants": {"Sc": {"effective_coordination_number": 4.53, "oxygen_bond_angstrom": 2.065, "share_of_its_oxygens_on_Si": 0.48, "share_of_its_oxygens_on_Hf": 0.55}}, "Si_O_Si_bridges": 35, "oxygens_on_one_Si": 26, "O_O_bonds": 0}, "structure_from_the_learned_potentials": {"cell_angstrom": [10.5, 10.5, 30.0], "elements": "O Si O O O O O O Si Si O O O Si O O O Si O O Si O O O Si Si O Si Si Si Si O O O O O O Si Si O Si O Si O O O O O Si Si O O O Si O O O Si O O Si O Si O O Si Si O O O O O Hf O O O Hf O O O O O O O O O Hf O Hf O O O O O O O Hf O O O O O Hf O Hf O O O Hf O Hf Hf Hf O O O Hf O Hf Hf O O O Hf Hf O Hf O Hf O O Hf O O O Hf O Hf Hf Hf O Hf O O Sc O O O Sc O Sc O Sc O Sc Sc Sc O Sc Sc O O Sc O O O Sc O Sc O O O O O", "tags": "110000110001111101010001101100011000100010010101110001001001010101101000212111222211222212122122111221111212222212121111211221222122111112122111111111111111111111111111111111", "positions_angstrom": [[7.654, 10.103, 13.15], [0.656, 1.361, 9.44], [7.84, 9.416, 5.832], [8.157, 5.403, 7.621], [1.144, 0.239, 6.079], [3.814, 4.537, 5.819], [6.553, 8.714, 10.591], [0.154, 2.701, 10.278], [5.002, 1.686, 6.354], [2.759, 5.348, 6.782], [5.724, 2.92, 5.608], [8.213, 2.302, 11.639], [4.73, 0.193, 9.851], [7.284, 2.198, 10.349], [2.039, 3.328, 15.526], [5.685, 2.49, 10.596], [7.448, 3.324, 9.13], [0.181, 4.283, 10.812], [1.737, 1.59, 8.201], [10.477, 1.752, 14.759], [8.158, 5.497, 5.994], [0.932, 2.723, 5.881], [3.029, 6.828, 6.2], [9.581, 5.005, 9.817], [9.138, 6.053, 12.881], [9.995, 9.21, 8.884], [9.701, 8.658, 10.351], [9.786, 2.519, 19.76], [6.322, 9.556, 6.398], [4.019, 7.942, 6.816], [8.679, 4.283, 8.672], [4.959, 5.592, 10.259], [1.754, 4.652, 10.964], [1.177, 5.092, 6.681], [6.14, 9.698, 8.016], [0.122, 8.522, 5.836], [8.832, 6.249, 16.876], [4.744, 5.787, 8.678], [5.435, 4.437, 6.063], [9.903, 0.354, 8.934], [5.871, 3.807, 14.096], [5.652, 0.36, 5.738], [0.051, 3.935, 6.459], [7.802, 0.771, 15.372], [9.838, 3.474, 7.853], [10.324, 0.089, 12.691], [8.956, 8.503, 7.872], [4.65, 7.656, 13.056], [1.614, 1.959, 14.646], [4.73, 1.774, 9.428], [4.578, 7.365, 8.253], [5.369, 8.294, 5.984], [9.338, 4.465, 5.505], [7.036, 9.985, 14.66], [8.583, 6.984, 5.594], [2.973, 9.179, 6.725], [1.498, 0.581, 10.62], [1.333, 9.26, 6.682], [5.412, 1.902, 7.9], [4.54, 2.94, 14.505], [9.041, 8.372, 6.25], [2.564, 0.755, 15.301], [1.845, 1.586, 6.581], [7.337, 3.102, 14.136], [5.596, 4.886, 7.625], [1.349, 0.486, 12.21], [6.187, 9.952, 9.608], [3.397, 1.702, 6.172], [8.687, 5.555, 14.32], [3.217, 5.222, 8.365], [0.969, 8.95, 8.239], [6.674, 5.241, 5.364], [6.453, 7.761, 24.209], [0.457, 8.455, 17.619], [10.409, 6.022, 24.583], [3.388, 2.398, 20.997], [9.949, 8.93, 19.433], [8.075, 5.948, 20.851], [2.351, 9.518, 24.63], [5.156, 9.51, 24.579], [2.67, 4.263, 22.806], [10.45, 4.274, 22.62], [2.838, 7.687, 18.91], [5.236, 4.412, 19.699], [2.352, 6.013, 24.624], [7.926, 0.764, 22.818], [6.452, 0.762, 24.206], [7.598, 9.515, 24.636], [9.313, 5.786, 18.831], [10.456, 0.765, 22.623], [7.818, 4.468, 18.775], [10.402, 2.526, 24.574], [2.676, 0.763, 22.815], [0.802, 1.284, 17.324], [5.206, 7.755, 22.621], [7.928, 7.768, 22.825], [7.246, 0.395, 19.371], [10.398, 3.924, 19.172], [10.13, 9.664, 15.582], [5.199, 4.26, 22.613], [2.346, 2.518, 24.625], [8.755, 9.98, 17.896], [4.391, 2.575, 19.277], [8.556, 9.574, 20.732], [4.064, 3.932, 16.256], [10.458, 7.779, 22.63], [3.691, 5.832, 17.004], [7.922, 4.269, 22.813], [3.79, 6.012, 23.096], [7.593, 2.515, 24.624], [9.04, 6.018, 23.109], [1.202, 4.267, 24.203], [9.423, 1.218, 16.625], [5.205, 0.757, 22.618], [0.18, 7.035, 19.96], [5.155, 6.006, 24.575], [4.447, 9.233, 19.091], [0.6, 1.687, 20.11], [1.965, 7.654, 20.781], [8.91, 8.277, 16.7], [5.151, 2.513, 24.572], [8.853, 1.729, 18.672], [8.38, 7.68, 18.823], [1.208, 7.768, 24.213], [1.202, 0.767, 24.208], [6.057, 9.639, 20.354], [3.791, 9.514, 23.102], [7.598, 6.011, 24.634], [9.036, 2.518, 23.1], [1.028, 9.524, 20.43], [10.408, 9.526, 24.594], [3.786, 2.514, 23.095], [3.432, 0.688, 19.098], [5.888, 10.41, 17.949], [8.732, 2.785, 20.961], [0.978, 3.616, 17.407], [3.539, 9.474, 17.112], [6.448, 4.262, 24.201], [2.196, 0.73, 20.706], [9.044, 9.518, 23.114], [2.676, 7.766, 22.818], [7.082, 4.116, 20.545], [3.414, 9.35, 20.958], [5.493, 7.42, 19.319], [5.77, 6.519, 11.966], [9.508, 3.29, 16.585], [5.439, 4.687, 12.777], [5.944, 4.696, 15.546], [0.474, 8.929, 13.871], [5.392, 10.136, 14.755], [8.659, 1.556, 13.384], [1.858, 1.864, 13.008], [8.078, 4.6, 15.83], [7.313, 0.629, 9.87], [3.69, 8.956, 14.013], [4.15, 5.993, 19.132], [7.051, 7.865, 20.621], [7.809, 6.644, 12.05], [3.606, 4.074, 10.974], [8.322, 8.672, 11.667], [4.923, 2.41, 17.217], [0.825, 5.581, 17.421], [1.593, 10.01, 16.643], [3.426, 2.647, 9.732], [2.883, 3.596, 18.155], [10.008, 4.823, 12.229], [2.093, 7.087, 17.028], [6.307, 2.088, 19.925], [4.629, 0.545, 16.431], [7.451, 8.621, 15.43], [9.903, 7.521, 13.025], [2.03, 8.258, 15.184], [3.274, 6.148, 20.96], [2.183, 9.706, 12.842]]}, "structure_after_r2SCAN": {"cell_angstrom": [10.5, 10.5, 30.0], "elements": "O Si O O O O O O Si Si O O O Si O O O Si O O Si O O O Si Si O Si Si Si Si O O O O O O Si Si O Si O Si O O O O O Si Si O O O Si O O O Si O O Si O Si O O Si Si O O O O O Hf O O O Hf O O O O O O O O O Hf O Hf O O O O O O O Hf O O O O O Hf O Hf O O O Hf O Hf Hf Hf O O O Hf O Hf Hf O O O Hf Hf O Hf O Hf O O Hf O O O Hf O Hf Hf Hf O Hf O O Sc O O O Sc O Sc O Sc O Sc Sc Sc O Sc Sc O O Sc O O O Sc O Sc O O O O O", "tags": "110000110001111101010001101100011000100010010101110001001001010101101000212111222211222212122122111221111212222212121111211221222122111112122111111111111111111111111111111111", "positions_angstrom": [[7.438, 9.961, 12.985], [0.657, 1.34, 9.415], [7.84, 9.416, 5.832], [8.157, 5.403, 7.621], [1.144, 0.239, 6.079], [3.814, 4.537, 5.819], [6.476, 8.658, 10.535], [0.175, 2.657, 10.272], [5.002, 1.686, 6.354], [2.759, 5.348, 6.782], [5.724, 2.92, 5.608], [8.233, 2.279, 11.566], [4.694, 0.18, 9.835], [7.272, 2.167, 10.304], [1.736, 3.08, 15.358], [5.684, 2.452, 10.582], [7.448, 3.324, 9.13], [0.164, 4.224, 10.825], [1.737, 1.59, 8.201], [10.195, 1.53, 14.595], [8.158, 5.497, 5.994], [0.932, 2.723, 5.881], [3.029, 6.828, 6.2], [9.585, 4.978, 9.826], [8.917, 5.87, 12.775], [9.995, 9.21, 8.884], [9.686, 8.608, 10.326], [9.408, 2.229, 19.523], [6.322, 9.556, 6.398], [4.019, 7.942, 6.816], [8.679, 4.283, 8.672], [4.931, 5.556, 10.247], [1.718, 4.629, 11.021], [1.177, 5.092, 6.681], [6.14, 9.698, 8.016], [0.122, 8.522, 5.836], [8.498, 5.989, 16.646], [4.744, 5.787, 8.678], [5.435, 4.437, 6.063], [9.903, 0.354, 8.934], [5.575, 3.578, 13.915], [5.652, 0.36, 5.738], [0.051, 3.935, 6.459], [7.48, 0.562, 15.233], [9.838, 3.474, 7.853], [10.134, -0.096, 12.512], [8.956, 8.503, 7.872], [4.454, 7.472, 13.018], [1.33, 1.715, 14.498], [4.712, 1.762, 9.417], [4.578, 7.365, 8.253], [5.369, 8.294, 5.984], [9.338, 4.465, 5.505], [6.756, 9.799, 14.458], [8.583, 6.984, 5.594], [2.973, 9.179, 6.725], [1.467, 0.451, 10.529], [1.333, 9.26, 6.682], [5.412, 1.902, 7.9], [4.205, 2.747, 14.245], [9.041, 8.372, 6.25], [2.245, 0.498, 15.171], [1.845, 1.586, 6.581], [7.021, 2.852, 13.969], [5.596, 4.886, 7.625], [1.182, 0.284, 12.084], [6.142, 9.934, 9.598], [3.397, 1.702, 6.172], [8.276, 5.33, 14.119], [3.217, 5.222, 8.365], [0.969, 8.95, 8.239], [6.674, 5.241, 5.364], [5.977, 7.417, 23.922], [0.097, 8.175, 17.401], [9.933, 5.678, 24.296], [2.97, 2.059, 20.712], [9.55, 8.612, 19.215], [7.699, 5.615, 20.58], [1.875, 9.174, 24.343], [4.68, 9.166, 24.292], [2.194, 3.919, 22.519], [9.974, 3.93, 22.332], [2.462, 7.386, 18.634], [4.848, 4.1, 19.435], [1.876, 5.668, 24.337], [7.45, 0.42, 22.531], [5.976, 0.417, 23.919], [7.122, 9.17, 24.348], [8.919, 5.485, 18.593], [9.981, 0.421, 22.335], [7.428, 4.156, 18.492], [9.926, 2.181, 24.286], [2.2, 0.419, 22.528], [0.476, 1.026, 17.159], [4.731, 7.411, 22.334], [7.452, 7.424, 22.538], [6.876, 0.085, 19.158], [10.024, 3.637, 18.964], [9.831, 9.482, 15.422], [4.723, 3.916, 22.326], [1.87, 2.173, 24.338], [8.39, 9.686, 17.698], [4.0, 2.272, 19.023], [8.155, 9.239, 20.514], [3.73, 3.686, 16.02], [9.982, 7.435, 22.343], [3.318, 5.567, 16.728], [7.446, 3.925, 22.526], [3.314, 5.668, 22.809], [7.117, 2.17, 24.337], [8.564, 5.674, 22.822], [0.726, 3.922, 23.915], [9.099, 0.951, 16.448], [4.729, 0.413, 22.331], [-0.213, 6.723, 19.694], [4.679, 5.662, 24.288], [4.09, 8.895, 18.817], [0.204, 1.382, 19.888], [1.575, 7.331, 20.487], [8.576, 8.017, 16.471], [4.675, 2.169, 24.284], [8.477, 1.451, 18.427], [7.971, 7.377, 18.582], [0.732, 7.424, 23.926], [0.727, 0.423, 23.92], [5.668, 9.309, 20.09], [3.316, 9.17, 22.814], [7.122, 5.667, 24.346], [8.56, 2.174, 22.812], [0.623, 9.207, 20.202], [9.932, 9.182, 24.306], [3.31, 2.17, 22.808], [3.016, 0.36, 18.771], [5.546, 10.128, 17.722], [8.317, 2.453, 20.691], [0.636, 3.363, 17.209], [3.261, 9.128, 16.808], [5.972, 3.918, 23.914], [1.809, 0.395, 20.404], [8.568, 9.174, 22.826], [2.2, 7.422, 22.53], [6.682, 3.785, 20.257], [3.023, 9.024, 20.662], [5.085, 7.078, 19.065], [5.653, 6.412, 11.95], [9.187, 3.038, 16.384], [5.179, 4.536, 12.64], [5.62, 4.439, 15.375], [0.243, 8.766, 13.737], [5.116, 9.944, 14.551], [8.476, 1.359, 13.243], [1.635, 1.658, 12.894], [7.743, 4.323, 15.647], [7.289, 0.587, 9.868], [3.425, 8.722, 13.956], [3.721, 5.644, 18.854], [6.647, 7.522, 20.339], [7.681, 6.48, 11.84], [3.582, 4.047, 10.99], [8.229, 8.54, 11.556], [4.541, 2.137, 16.98], [0.463, 5.305, 17.193], [1.276, 9.759, 16.525], [3.41, 2.625, 9.739], [2.551, 3.387, 17.971], [9.922, 4.701, 12.233], [1.713, 6.811, 16.759], [5.913, 1.778, 19.666], [4.313, 0.277, 16.235], [7.16, 8.404, 15.174], [9.644, 7.341, 13.015], [1.69, 8.012, 15.015], [2.825, 5.792, 20.671], [1.979, 9.497, 12.732]]}, "run_times": ["melt and quench of 2 cells with the learned potential PET-MAD, 64 runs (174 atoms): 2,165 to 7,647 s each on 4 vCPUs (AMD EPYC, Intel Xeon).", "r²SCAN relaxation, 128 runs (174 atoms): 92 to 1,336 s each on 16 vCPUs (AMD EPYC, Intel Xeon).", "HSE06 single point, 4 runs (174 atoms): 486 to 856 s each on 16 vCPUs (AMD EPYC, Intel Xeon)."]}